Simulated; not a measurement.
{"formula": "PtS", "space_group": "P4_2/mmc", "property": "orbital make-up of the electronic states", "method": {"name": "r²SCAN, with Löwdin's projections of the states", "program": "our DFT code", "known_error": "In our tests on 61 crystals, our DFT code and VASP agreed within 0.05 eV on a centre and 1 point on a share nine times in ten, but another choice of orbitals often changes a share by 10 to 60% of itself, and typically moves a centre by 0.1 eV, or by 0.3 for an early metal's d and 0.7 for a metal's p."}, "notes": ["Our DFT code projects the states on free atoms' orbitals, made orthogonal by Löwdin's method, and our own script averages over energy, so counts and shares are approximate.", "A shell's centre is the mean energy of the middle 80% of its filled states, over all its element's atoms, and its marks are the means around their 10% and 90% points. Its count includes its share of the bonds, so a formally empty shell has one too.", "Energies are from the valence-band top, and states are counted down to −12 eV, or −17 for S 3p. A shell may have gaps between its marks, so its centre is a mean and needn't be a level. Weight in a distant band can pull a mark far out, and the centre too.", "The shares of the highest filled and the lowest empty state are means over any states that are degenerate with them. Those within 0.3 eV can differ, since a flatter band nearby can outweigh that state.", "The rest of the states lies in shells that aren't named, such as most elements' outer s, or in no orbital, as between the atoms. Most metals' empty p shells aren't projected on, so their neighbours' counts and shares take in part of that weight.", "These states are calculated without spin–orbit coupling, which would split Pt 5d."], "caution": "The crystal's structure or ground state is in some doubt; see the notes after the results.", "structure": {"cell": {"a": 3.495, "c": 6.112}, "sites": [["Pt", "2c", 0, 0.5, 0], ["S", "2e", 0, 0, 0.25]], "relaxed_in": "r²SCAN", "starting_structure": "a measured one from the Crystallography Open Database"}, "values": {"filled_shells": {"Pt 5d": {"electrons_per_atom": 8.7, "centre_eV": -2.8, "lower_mark_eV": -6.2, "upper_mark_eV": -1.0}, "S 3p": {"electrons_per_atom": 4.4, "centre_eV": -4.72, "lower_mark_eV": -7.2, "upper_mark_eV": -1.1}}, "shares_within_0.3_eV_of_the_valence_band_top_percent": {"Pt 5d": 72, "S 3p": 13, "the rest": 15}, "shares_within_0.3_eV_of_the_conduction_band_bottom_percent": {"Pt 5d": 62, "S 3p": 13, "the rest": 25}, "shares_of_the_highest_filled_state_percent": {"Pt 5d": 73, "S 3p": 10, "the rest": 17}, "shares_of_the_lowest_empty_state_percent": {"Pt 5d": 72, "the rest": 28}}, "ground_state": {"method": "r²SCAN", "program": "our DFT code", "energy_above_hull_meV_per_atom": 0, "magnetic_order": "none"}, "notes_on_the_results": {"notes": ["The remaining notes are on the crystal's structure and ground state.", "Learned potentials relaxed some other structures of this formula and put them higher, and DFT didn't calculate them, so one may still be lower.", "At its size, the gap in r²SCAN is typically 20 to 40% too narrow, by our tests, and can be under half the real one."]}, "run_times": {"this_property": ["Our DFT code, r²SCAN single point with density of states (4 atoms, 405 k-points, 2,304-point k-mesh for the density of states): 8 s on 4 vCPUs (Intel Xeon)."]}}